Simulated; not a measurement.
{"formula": "SrSc2O4", "space_group": "Cmcm", "property": "dielectric response", "method": {"name": "r²SCAN perturbation theory, at 0 K", "program": "dft", "known_error": "In our tests against measurements, in r²SCAN, electronic permittivities under 5, in transition metals' compounds, were typically 10% off (4 crystals), and static ones from 20 to 40 were 16% off (20, mostly measured at room temperature)."}, "notes": ["The indices and the reflectance, at normal incidence, hold well below the gap and above the vibrations, and the polarisability is by Clausius and Mossotti's relation. A single permittivity is a mean over directions, and the single index and the reflectance follow from the mean electronic permittivity. The principal indices are listed lowest first, and the birefringence is their spread.", "Tensors have x along a and y in the plane of a and b, and a Born tensor is that of the atom at its site's listed position, with a row for each direction of the field. An element's sites are numbered in the structure's order.", "The listed frequencies are harmonic, at Γ and transverse, with each degenerate set given once. Stability away from Γ wasn't calculated.", "The remaining notes are on the crystal's structure and ground state.", "The gap in r²SCAN is typically 20 to 30% too narrow, by our tests."], "caution": "The crystal's structure or ground state is in some doubt; see the notes after the results.", "structure": {"cell": {"a": 3.179, "b": 10.447, "c": 10.6}, "sites": [["Sr", "4c", 0, 0.1115, 0.25], ["Sc", "8f", 0, 0.3649, 0.0706], ["O", "4a", 0, 0, 0], ["O", "4c", 0, 0.4355, 0.25], ["O", "8f", 0, 0.2629, 0.6045]], "relaxed_in": "r²SCAN", "starting_structure": "a calculated one from the Materials Project"}, "values": {"static_permittivity": 20.8, "electronic_permittivity": 4.2, "ionic_permittivity": 16.6, "refractive_index": 2.05, "principal_refractive_indices": [2.033, 2.039, 2.078], "birefringence": 0.045, "reflectance_below_the_gap": 0.119, "electronic_polarisability_Å3_per_formula_unit": 10.8, "static_permittivity_tensor": [[28.4, 0, 0], [0, 17.6, 0], [0, 0, 16.4]], "electronic_permittivity_tensor": [[4.32, 0, 0], [0, 4.16, 0], [0, 0, 4.13]], "born_charges_e": [{"site": "Sr", "mean": 2.52, "tensor": [[2.41, 0, 0], [0, 2.73, 0], [0, 0, 2.4]]}, {"site": "Sc", "mean": 3.79, "tensor": [[4.02, 0, 0], [0, 3.6, 0.37], [0, 0.53, 3.77]]}, {"site": "O1", "mean": -2.53, "tensor": [[-3.01, 0, 0], [0, -2.67, 0.54], [0, 0.5, -1.91]]}, {"site": "O2", "mean": -2.6, "tensor": [[-1.77, 0, 0], [0, -2.33, 0], [0, 0, -3.68]]}, {"site": "O3", "mean": -2.49, "tensor": [[-2.84, 0, 0], [0, -2.46, 0], [0, 0.11, -2.18]]}], "infrared_active_frequencies_cm-1": [113, 137, 197, 199, 231, 236, 301, 308, 314, 324, 348, 377, 387, 417, 454, 553, 600, 612], "permittivity_that_each_adds": [0.59, 0.92, 0.81, 0.81, 0.13, 6.32, 0.21, 0.85, 0.12, 2.58, 0.0, 0.68, 2.37, 0.09, 0.04, 0.02, 0.07, 0.0], "other_optical_frequencies_cm-1": [97, 111, 138, 153, 154, 159, 237, 249, 309, 318, 333, 358, 374, 420, 420, 423, 441, 448, 461, 532, 666], "highest_polar_longitudinal_frequency_cm-1": 703}, "ground_state": {"method": "r²SCAN", "program": "dft", "energy_above_hull_meV_per_atom": 32, "magnetic_order": "none"}, "notes_on_the_results": {"notes": ["Of the 16.6 that the ions add to the mean permittivity, 6.32 comes from the vibration at 236 cm⁻¹ (kinetic energy 81% O and 11% Sc), 2.58 from that at 324 cm⁻¹ (54% O and 43% Sc) and 2.37 from that at 387 cm⁻¹ (58% O and 42% Sc). The lowest vibration that adds 0.1 or more is at 113 cm⁻¹ (42% Sc, 40% O and 18% Sr), and adds 0.59. The polar vibrations' mean frequency, weighted by what each adds and taken over inverse squares, is 231 cm⁻¹.", "The lowest optical vibration's kinetic energy is 83% Sc and 17% O, and the highest one's 87% O and 11% Sc.", "The structure's symmetry forbids piezoelectricity.", "The remaining notes are on the crystal's structure and ground state.", "The crystal lies 32 meV per atom above another structure of this formula, one from the Materials Project in space group Pnma."]}, "run_times": {"this_property": ["r²SCAN DFPT Γ-point phonons, permittivity and Born charges with their ground state (14 atoms, 80 k-points, further k-points of its own for the field's response): 27 s on 16 vCPUs (AMD EPYC)."]}}